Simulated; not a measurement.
{"material": "amorphous Si₅₅Ge₃₄Ca₁₁ oxide", "nominal_atomic_percent": {"Ca": 3.81, "Ge": 11.76, "O": 65.4, "Si": 19.03}, "how_its_cells_were_made": "The learned potential PET-MAD-S 1.6 cooled 6 melts of about 100 atoms (starting temperature 3900 to 4500 K) at 87 to 98 K/ps, with its pressure corrected to DFT's, to 45% of their starting temperature, and then to 300 K in a few ps. VASP, in r²SCAN+rVV10 without spin, then relaxed each glass's atoms and volume at 0 K. Springs kept the hot anions from pairing. So fast a quench leaves more disorder than a real glass has, and the composition may really crystallise or unmix.", "cell": "Number 4 of 6. One cell's values scatter about the glass's.", "atoms_in_the_cell": {"Ca": 3, "Ge": 12, "O": 65, "Si": 19}, "structure": {"method": "A learned potential's quench, last relaxed in r²SCAN+rVV10 by our DFT code.", "cubic_cell_side_angstrom": 11.223, "positions_angstrom": {"Ca": [[9.58, 5.91, 2.65], [0.92, 10.57, 5.16], [10.67, 9.26, 1.95]], "Ge": [[5.27, 4.34, 0.13], [5.97, 5.01, 6.86], [8.97, 7.62, 10.44], [9.85, 1.71, 9.6], [3.27, 0.83, 8.1], [4.68, 10.76, 10.69], [0.44, 11.06, 8.43], [10.2, 4.26, 5.5], [2.87, 8.38, 0.88], [7.98, 0.07, 3.03], [6.83, 6.76, 1.3], [1.43, 5.77, 1.13]], "O": [[2.4, 3.87, 9.07], [2.54, 2.12, 6.86], [5.47, 6.03, 0.54], [5.41, 7.09, 4.59], [1.84, 0.65, 9.09], [4.54, 5.01, 3.28], [2.73, 6.44, 4.46], [5.13, 9.03, 6.44], [1.97, 4.83, 2.51], [4.21, 9.25, 0.29], [8.82, 1.48, 2.43], [4.06, 3.45, 0.99], [0.36, 3.36, 5.91], [4.87, 4.46, 9.7], [2.98, 9.11, 5.0], [0.7, 9.35, 8.78], [10.56, 5.9, 4.88], [8.43, 6.49, 0.51], [10.3, 0.06, 9.55], [11.21, 2.5, 2.61], [0.29, 6.91, 7.09], [0.84, 7.06, 9.73], [9.4, 3.76, 3.98], [4.38, 2.14, 8.59], [0.05, 4.86, 8.7], [9.23, 4.62, 6.9], [4.73, 1.67, 2.83], [4.08, 0.93, 0.29], [0.14, 6.78, 1.66], [1.57, 1.5, 4.47], [9.07, 2.32, 8.15], [11.21, 0.15, 6.84], [9.19, 7.97, 3.29], [7.37, 8.58, 5.28], [0.78, 8.1, 4.61], [6.37, 10.77, 11.1], [4.67, 11.1, 4.76], [3.09, 10.82, 6.79], [2.83, 6.68, 0.52], [6.31, 6.74, 7.03], [6.39, 4.71, 5.17], [6.29, 10.73, 2.63], [10.33, 8.61, 10.93], [7.02, 1.12, 4.26], [9.83, 8.42, 5.79], [9.25, 3.86, 1.37], [7.04, 5.89, 2.84], [4.33, 4.54, 7.23], [2.71, 3.83, 4.81], [6.57, 8.44, 1.5], [4.31, 10.79, 9.02], [8.68, 4.3, 9.81], [0.11, 2.57, 9.88], [9.54, 6.89, 8.95], [8.51, 10.26, 1.47], [6.83, 3.64, 0.45], [7.73, 8.79, 10.44], [0.98, 4.56, 11.21], [1.46, 9.17, 0.18], [6.96, 4.03, 7.88], [8.73, 1.95, 10.9], [2.29, 1.73, 1.92], [9.03, 10.39, 4.17], [0.55, 11.05, 2.86], [2.52, 8.46, 2.6]], "Si": [[5.62, 0.6, 3.67], [5.84, 5.65, 3.96], [9.64, 2.81, 2.63], [1.83, 2.69, 5.57], [3.83, 1.92, 1.51], [6.08, 7.86, 5.87], [8.52, 3.85, 8.19], [8.36, 3.49, 11.22], [10.97, 7.3, 5.63], [7.27, 9.64, 0.59], [2.97, 4.99, 3.75], [1.08, 1.33, 2.89], [3.94, 3.69, 8.6], [0.57, 8.6, 10.18], [8.8, 8.83, 4.58], [11.09, 6.44, 8.58], [4.06, 10.05, 5.79], [2.34, 7.95, 4.11], [0.94, 3.94, 9.72]]}}, "density": {"method": "The volume that VASP's r²SCAN+rVV10 gave after the learned potential's quench.", "known_error": "It was 4% from the measured density (root mean square) in 45 oxide glasses and dense films.", "g_per_cm3": 3.01}, "thermal_conductivity": {"method": "Calculated by the harmonic theory of Allen and Feldman, in r²SCAN+rVV10 without spin, by our plane-wave PAW DFT code. That relaxed the cell's atoms again at its volume, to 0.003 eV/Å, and found its force constants by perturbation theory, at 500 eV and Γ. They were interpolated to 4×4×4 wavevectors, with the long-ranged forces of the Born charges. A mode's diffusivity sums its couplings to the others by the heat flux, and we gave that sum's delta function a Gaussian's standard deviation of 1.4 meV, which is four spacings of the lower half of the modes. The modes have Bose–Einstein statistics, and the structure is frozen at every temperature. Anharmonicity, the long free paths of sound waves, any electrons' heat and a film's interfaces are left out.", "known_error": "It usually reads low, and it failed its check on films. For about 55 bulk oxide glasses at room temperature, it gave a median 0.8 of the measured value, and 0.65 to 1.1 for eight in ten. About a quarter of those were measured as diffusivities, which we multiplied by our own heat capacities. For 19 oxide and nitride films the median was 0.8 too, but that range was 0.5 to 1.6, and it predicted the changes between one laboratory's films no better than assuming none. In–Zn and In–Ga–Zn oxides read 0.45 to 0.75, and no oxide of Hf or Zr could be checked. Other temperatures are nearly unchecked, and the cold values can be much lower still, as Si₃N₄'s was at 100 K.", "at_300_k_w_per_m_k": 0.76, "along_x_y_and_z_at_300_k_w_per_m_k": [0.831, 0.721, 0.729], "by_temperature_w_per_m_k": {"100 K": 0.436, "150 K": 0.572, "200 K": 0.658, "250 K": 0.717, "300 K": 0.76, "400 K": 0.82, "500 K": 0.858, "600 K": 0.883}}, "dielectric_response": {"method": "Perturbation theory in r²SCAN+rVV10 by our DFT code, on a shifted 2×2×2 mesh, with the ions' part from the harmonic modes at Γ. One soft mode can dominate that part in a cell.", "known_error": "These weren't themselves checked against measurements. In 356 oxide cells both constants were a median 2% above those of a method in VASP, whose static constant erred by about 25% against measured oxides. That one was 1.6 to 1.8 times too high for five of nine films with much La or Zr, and only 0.4 to 0.6 of the four highest measured constants, those of Nb₂O₅, SrTa₂O₆, LaLuO₃ and a bismuth borate.", "electronic_dielectric_constant": 2.48, "static_dielectric_constant": 5.55, "mean_born_charges_e": {"Ca": 2.33, "Ge": 3.28, "O": -1.68, "Si": 3.3}}, "run_times": ["r²SCAN+rVV10 relaxation, perturbation theory with a field and Allen–Feldman sums in our DFT code (99 atoms): 436 s on 16 vCPUs (AMD EPYC)."]}